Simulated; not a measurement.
{"formula": "Th2Fe17H3", "space_group": "R-3m", "property": "electric field gradients and quadrupole couplings", "method": {"name": "r²SCAN", "program": "dft", "known_error": "In our tests on 74 crystals, none a known magnet or with a U, 83 quadrupole couplings lay typically 10% from the measured ones, but small ones can be far off, and in four salts with nearly degenerate d orbitals Fe's Mössbauer splittings were mostly 1.6 to 3 times too large."}, "notes": ["The gradients are for atoms at rest. Vzz is the tensor's principal value of largest size. A coupling is the size of eQVzz/h, for the isotope's tabulated quadrupole moment Q (Stone, IAEA, INDC(NDS)-0833, 2021). A site's number counts its element's sites in the structure's order.", "Spin–orbit coupling is left out, which can move the gradients at and beside Th. In our tests it moved some heavy elements' by next to nothing, and Bi's in Bi₂Se₃ by over half.", "At Th, Fe2, Fe3 and Fe4, a coarser mesh of k-points may change the gradient by up to a quarter, or by 0.04 × 10²¹ V/m² where it is small.", "We haven't compared a gradient at Th with measurement, so the known error doesn't cover it.", "The gradients are those of the magnetic state, whose order, uneven filling of the orbitals or slight distortion can give a site a gradient or an asymmetry that the structure's symmetry forbids. Where it makes a site's atoms differ, the largest is given. An NQR line leaves out the hyperfine field of that order, which would split it.", "Our tests had no ²H.", "The remaining notes are on the crystal's structure and ground state.", "r²SCAN can give a metal moments that are too large, or that the real one lacks, and can choose the wrong order.", "r²SCAN puts the magnetic metals Cr, Fe and Co too low in energy beside many of their compounds, so this crystal's energy above the hull may be too high."], "values": {"sites": {"Th": {"Vzz_1e21_V_per_m2": 6.84, "asymmetry": 0.0, "isotope": "229Th", "quadrupole_coupling_size_MHz": 514, "highest_NQR_line_MHz": 154}, "Fe1": {"Vzz_1e21_V_per_m2": null}, "Fe2": {"Vzz_1e21_V_per_m2": 4.7, "asymmetry": 0.33}, "Fe3": {"Vzz_1e21_V_per_m2": 4.45, "asymmetry": 0.63}, "Fe4": {"Vzz_1e21_V_per_m2": -5.07, "asymmetry": 0.39}, "H": {"Vzz_1e21_V_per_m2": 0.18, "asymmetry": 0.78, "Vzz_axis": "at right angles to c (towards a neighbouring Fe)", "isotope": "2H", "quadrupole_coupling_size_MHz": 0.012, "highest_NQR_line_MHz": 0.012}}}, "structure": {"cell": {"a": 8.692, "c": 12.502}, "sites": [["Th", "6c", 0, 0, 0.3417], ["Fe", "6c", 0, 0, 0.0959], ["Fe", "9d", 0.5, 0, 0.5], ["Fe", "18f", 0.2811, 0, 0], ["Fe", "18h", 0.165, 0.835, 0.1744], ["H", "9e", 0.5, 0, 0]], "relaxed_in": "r²SCAN", "starting_structure": "a calculated one from the Materials Project"}, "ground_state": {"method": "r²SCAN", "program": "dft", "energy_above_hull_meV_per_atom": 77, "magnetic_order": "ferromagnetic"}, "notes_on_the_results": {"notes": ["In 10²¹ V/m², Vzz comes out as +0.1 (asymmetry 0.00) at Fe1. That isn't given as a value, since it changes much with the k-points."]}, "run_times": {"this_property": ["r²SCAN single point with electric field gradients, 2 runs (22 atoms, spin-polarised): 67 s (400 k-points) and 1.7 min (864 k-points) on 16 vCPUs (AMD EPYC)."]}}